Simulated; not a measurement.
{"formula": "LaNi5In", "space_group": "P6_3/mmc", "property": "Bader charges", "method": {"name": "r²SCAN, with Bader's analysis of the density", "program": "our DFT code", "known_error": "In our tests on over 100 crystals, our DFT code's and VASP's mean charges of an element differed by 0.01 e in the median, and by about 0.3 e at most, in perchlorates, where our DFT code's match a calculation with all the electrons."}, "notes": ["Sites are numbered by element in the order of the structure's list, and are given only where an element's atoms differ by 0.05 e or more.", "A Bader charge is not an oxidation state: in a salt it's usually smaller, and in an alloy it also counts how the atoms share the space.", "Our own script averages the atoms' charges, and gives any maximum of the density on a bond between two like atoms of a non-metal or metalloid to those atoms.", "Electrons between the atoms, as in an electride, count as an atom's unless the density has a maximum there.", "The remaining notes are on the crystal's structure and ground state.", "r²SCAN can give a metal moments that are too large, or that the real one lacks, and can choose the wrong order."], "caution": "The crystal's structure or ground state is in some doubt; see the notes after the results.", "structure": {"cell": {"a": 4.916, "c": 19.832}, "sites": [["La", "2a", 0, 0, 0], ["La", "2c", "1/3", "2/3", 0.25], ["Ni", "2b", 0, 0, 0.25], ["Ni", "2d", "1/3", "2/3", 0.75], ["Ni", "4f", "1/3", "2/3", 0.5492], ["Ni", "12k", 0.166, 0.332, 0.6485], ["In", "4f", "1/3", "2/3", 0.0852]], "relaxed_in": "r²SCAN", "starting_structure": "a calculated one from the Materials Project"}, "values": {"mean_charges_e": {"La": 1.4, "Ni": -0.33, "In": 0.23}, "charges_of_unlike_sites_e": {"Ni1": -0.28, "Ni2": -0.23, "Ni3": -0.46, "Ni4": -0.31}, "mean_basin_volumes_Å3": {"La": 19.2, "Ni": 13.3, "In": 18.1}}, "ground_state": {"method": "r²SCAN", "program": "our DFT code", "energy_above_hull_meV_per_atom": 0, "magnetic_order": "ferromagnetic", "kind_of_order_is_decided_in_this_method": false}, "notes_on_the_results": {"notes": ["The remaining notes are on the crystal's structure and ground state.", "The magnetic order is undecided, since the lowest states are too close to rank with confidence."]}, "run_times": {"this_property": ["Our DFT code, r²SCAN single point with Bader charges (28 atoms, 400 k-points, spin-polarised): 3.0 min on 16 vCPUs (Intel Xeon)."]}}